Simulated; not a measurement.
{"formula": "Cr7Mn", "space_group": "R-3m", "property": "orbital make-up of the electronic states", "method": {"name": "r²SCAN, with Löwdin's projections of the states", "program": "our DFT code", "known_error": "In our tests on 61 crystals, our DFT code and VASP agreed within 0.05 eV on a centre and 1 point on a share nine times in ten, but another choice of orbitals often changes a share by 10 to 60% of itself, and typically moves a centre by 0.1 eV, or by 0.3 for an early metal's d and 0.7 for a metal's p."}, "notes": ["Our DFT code projects the states on free atoms' orbitals, made orthogonal by Löwdin's method, and our own script averages over energy, so counts and shares are approximate.", "A shell's centre is the mean energy of the middle 80% of its filled states, over all its element's atoms, and its marks are the means around their 10% and 90% points. Its count includes its share of the bonds, so a formally empty shell has one too.", "Energies are from the Fermi level, and states are counted down to −12 eV, or −17 for Cr 3d. A shell may have gaps between its marks, so its centre is a mean and needn't be a level. Weight in a distant band can pull a mark far out, and the centre too.", "Densities of states are of both spins, and are converged to about 5%, except beside narrow peaks and in dips. Those at the Fermi level are averaged over about 0.1 eV, so beside a steep edge they take in its tail.", "The rest of the states lies in shells that aren't named, such as most elements' outer s, or in no orbital, as between the atoms. Most metals' empty p shells aren't projected on, so their neighbours' counts and shares take in part of that weight.", "The remaining notes are on the crystal's structure and ground state.", "r²SCAN puts the magnetic metals Cr, Fe and Co too low in energy beside many of their compounds, so one that has been made can seem unstable, most of all where that element is among its competing phases.", "r²SCAN can give a metal moments that are too large, or that the real one lacks, and can choose the wrong order.", "r²SCAN's large moments on Cr made several metals' volumes over 5% too large in our tests."], "values": {"filled_shells": {"Cr 3d": {"electrons_per_atom": 5.0, "centre_eV": -2.77, "lower_mark_eV": -4.2, "upper_mark_eV": -1.6}, "Mn 3d": {"electrons_per_atom": 5.6, "centre_eV": -3.55, "lower_mark_eV": -4.6, "upper_mark_eV": -1.7}}, "states_at_the_fermi_level_per_eV_per_atom": 0.31, "mean_states_per_eV_per_atom_in_ranges_from_the_fermi_level": {"−1.5 to 0 eV": 0.31, "−0.3 to 0 eV": 0.22, "0 to 0.3 eV": 0.51, "0 to 1.5 eV": 1.61}, "shares_at_the_fermi_level_percent": {"Cr 3d": 71, "Mn 3d": 16, "the rest": 13}, "states_at_the_fermi_level_per_eV_per_atom_of_its_element": {"Cr 3d": 0.25, "Mn 3d": 0.39}}, "structure": {"cell": {"a": 8.421, "c": 10.315}, "sites": [["Cr", "6c", 0, 0, 0.1243], ["Cr", "18h", 0.167, 0.833, 0.4585], ["Cr", "18h", 0.1662, 0.8338, 0.9581], ["Mn", "6c", 0, 0, 0.3739]], "relaxed_in": "r²SCAN", "starting_structure": "a calculated one from the Alexandria database"}, "ground_state": {"method": "r²SCAN", "program": "our DFT code", "energy_above_hull_meV_per_atom": 18, "magnetic_order": "antiferromagnetic"}, "notes_on_the_results": {"notes": ["Within 1.5 eV of the Fermi level the density of states, per eV and atom and averaged over about 0.1 eV, is highest (2.55) at +1.40 eV. Within 1.5 eV of the Fermi level it is lowest (0.14) at −0.75 eV."]}, "run_times": {"this_property": ["Our DFT code, r²SCAN single point with density of states (16 atoms, 6×6×6 k-mesh, 11×11×11 k-mesh for the density of states, spin-polarised): 91 s on 16 vCPUs (AMD EPYC)."]}}